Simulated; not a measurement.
{"formula": "Ni9RuGa2", "space_group": "P4/mmm", "property": "relaxed structure and formation energy", "method": {"name": "r²SCAN", "program": "dft", "known_error": "On magnetic metals in our tests, it missed measured formation enthalpies by 0.08 eV per atom and volumes by 2% on average. Its competing phases and elements may have used any of our builds. Put on one zero, their energies agreed within 0.13 meV per atom in nine of ten, but about one magnetic run in fifty ended in another state."}, "notes": ["A learned potential took the relaxation's first steps, and DFT finished it. No distortion of lower symmetry was looked for, except any that an order of spins or orbitals brings, so the crystal may be unstable against one.", "The hull is built from a list of measured and predicted phases of these elements, in the same method. Most of those were relaxed by a learned potential and then loosely by DFT, which in a few left the potential's cell as it was.", "In our tests the cohesive energies of 22 transition metals missed by 0.4 eV per atom on average, and a compound carries its elements' errors in proportion.", "The states at the Fermi level are averaged over about 0.1 eV.", "A label such as Ni1 counts that element's sites, in the structure's order.", "The formation energy is relative to ferromagnetic fcc Ni, hcp Ru and α-Ga.", "Our list of phases has no other structure of this formula, so none was compared.", "The calculation leaves out spin–orbit coupling, which is strong on Ru, and can change or remove the moments, and with them the order and any gap.", "r²SCAN can give a metal moments that are too large, or that the real one lacks, and can choose the wrong order."], "structure": {"cell": {"a": 3.567, "c": 10.606}, "sites": [["Ni", "1a", 0, 0, 0], ["Ni", "2e", 0, 0.5, 0.5], ["Ni", "2g", 0, 0, 0.3342], ["Ni", "4i", 0, 0.5, 0.1683], ["Ru", "1c", 0.5, 0.5, 0], ["Ga", "2h", 0.5, 0.5, 0.3363]], "relaxed_in": "r²SCAN", "before_relaxation": {"source": "a calculated one, made by putting other elements into a structure from the Materials Project or the Crystallography Open Database and relaxing it with the learned potential PET-OMat", "space_group": "P4/mmm", "cell": {"a": 3.586, "c": 10.714}, "sites": [["Ni", "1a", 0, 0, 0], ["Ni", "2e", 0, 0.5, 0.5], ["Ni", "2g", 0, 0, 0.3337], ["Ni", "4i", 0, 0.5, 0.1669], ["Ru", "1c", 0.5, 0.5, 0], ["Ga", "2h", 0.5, 0.5, 0.3366]]}}, "values": {"formation_energy_eV_per_atom": -0.154, "energy_above_hull_meV_per_atom": 31, "cohesive_energy_eV_per_atom": 4.64, "band_gap_eV": 0.0, "states_at_fermi_level_per_eV_per_atom": 0.69, "unenhanced_sommerfeld_coefficient_mJ_per_K2_per_mol_of_atoms": 1.63, "density_g_per_cm3": 9.46, "volume_Å3_per_atom": 11.24, "magnetic_order": "ferromagnetic", "kind_of_order_is_decided_in_this_method": true, "net_moment_μB_per_formula_unit": 5.96, "dimensions_of_bonding": 3, "is_polar": false, "nearest_neighbours_Å": {"Ni–Ga": 2.49, "Ni–Ni": 2.5, "Ni–Ru": 2.52}, "neighbours": {"Ni1": "4 Ru at 2.52 Å and 8 Ni at 2.52 Å [cuboctahedron]", "Ni2": "4 Ga at 2.49 Å and 8 Ni (4 at 2.50 and 4 at 2.52 Å) [cuboctahedron]", "Ni3": "8 Ni (4 at 2.50 and 4 at 2.51 Å) and 4 Ga at 2.52 Å [cuboctahedron]", "Ni4": "8 Ni (2 at 2.51 and 6 at 2.52 Å), 2 Ga at 2.52 Å and 2 Ru at 2.52 Å [cuboctahedron]", "Ru": "12 Ni at 2.52 Å [cuboctahedron]", "Ga": "12 Ni (4 at 2.49 and 8 at 2.52 Å) [cuboctahedron]"}, "shortest_distances_of_other_pairs_Å": {"Ga–Ga": 3.47, "Ru–Ga": 3.57, "Ru–Ru": 3.57}, "lowest_mixture_of_other_formulas": [{"formula": "Ni3Ga", "space_group": "Pm-3m", "share_of_atoms": 0.667, "formation_energy_eV_per_atom": -0.278, "structure_is_from": "the Materials Project"}, {"formula": "Ni", "share_of_atoms": 0.25}, {"formula": "Ru", "share_of_atoms": 0.083}], "energy_above_that_mixture_meV_per_atom": 31}, "run_times": {"relaxation_and_ground_state": ["The learned potential PET-OMat, first guess at the structure, which DFT may not use (12 atoms): 8 s on 4 vCPUs (AMD EPYC).", "r²SCAN single point, 9 runs (12 atoms): from 7 s (324 k-points, light settings) to 18 s (324 k-points, spin-polarised, light settings) on 4 vCPUs (AMD EPYC), summing to 2.0 min.", "r²SCAN single point, 13 runs (spin-polarised): from 11 s (24 atoms, 162 k-points, light settings) to 2.0 min (24 atoms, 200 k-points, light settings) on 16 vCPUs, summing to 7.5 min.", "r²SCAN relaxation, 2 runs (spin-polarised, 5 steps): 19 s (12 atoms, 288 k-points) and 32 s (24 atoms, 144 k-points) on 16 vCPUs (AMD EPYC).", "r²SCAN single point, 5 runs (24 atoms, spin-polarised, light settings): from 72 s (200 k-points) to 2.4 min (192 k-points) on 16 vCPUs (AMD EPYC), summing to 9.4 min.", "r²SCAN single point (12 atoms, 324 k-points, spin-polarised, light settings): 6.4 min on 4 vCPUs (AMD EPYC).", "r²SCAN single point with band energies (12 atoms, 784 k-points, bands at 164 k-points, spin-polarised): 17 s on 16 vCPUs (AMD EPYC).", "Together these used 5.4 vCPU-hours."]}}